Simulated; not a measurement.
{"formula": "Nb4V2In3C3", "space_group": "C2/c", "property": "Bader charges", "method": {"name": "r²SCAN, with Bader's analysis of the density", "program": "our DFT code", "known_error": "In our tests on over 100 crystals, our DFT code's and VASP's mean charges of an element differed by 0.01 e in the median, and by about 0.3 e at most, in perchlorates, where our DFT code's match a calculation with all the electrons."}, "notes": ["A Bader charge is not an oxidation state: in a salt it's usually smaller, and in an alloy it also counts how the atoms share the space.", "Our own script averages the atoms' charges, and gives any maximum of the density on a bond between two like atoms of a non-metal or metalloid to those atoms.", "Electrons between the atoms, as in an electride, count as an atom's unless the density has a maximum there."], "values": {"mean_charges_e": {"Nb": 1.23, "V": 1.17, "In": -0.54, "C": -1.88}, "mean_basin_volumes_Å3": {"Nb": 14.2, "V": 10.6, "In": 22.7, "C": 11.4}}, "structure": {"cell": {"a": 9.39, "b": 5.417, "c": 14.507, "beta": 102.46}, "sites": [["Nb", "8f", 0.1113, 0.0822, 0.0832], ["Nb", "8f", 0.2217, 0.0837, 0.4167], ["V", "8f", 0.0584, 0.4165, 0.9245], ["In", "4e", 0, 0.9039, 0.25], ["In", "8f", 0.1601, 0.4231, 0.2495], ["C", "4c", 0.25, 0.25, 0], ["C", "8f", 0.0801, 0.2596, 0.5]], "relaxed_in": "r²SCAN", "starting_structure": "a calculated one from the Open Quantum Materials Database"}, "ground_state": {"method": "r²SCAN", "program": "our DFT code", "energy_above_hull_meV_per_atom": 23, "magnetic_order": "none"}, "run_times": {"this_property": ["Our DFT code, r²SCAN single point with Bader charges (24 atoms, 243 k-points): 24 s on 16 vCPUs (AMD EPYC)."]}}